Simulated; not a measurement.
{"formula": "TiV6Sn6", "space_group": "P6/mmm", "property": "orbital make-up of the electronic states", "method": {"name": "r²SCAN, with Löwdin's projections of the states", "program": "our DFT code", "known_error": "In our tests on 61 crystals, our DFT code and VASP agreed within 0.05 eV on a centre and 1 point on a share nine times in ten, but another choice of orbitals often changes a share by 10 to 60% of itself, and typically moves a centre by 0.1 eV, or by 0.3 for an early metal's d and 0.7 for a metal's p."}, "notes": ["Our DFT code projects the states on free atoms' orbitals, made orthogonal by Löwdin's method, and our own script averages over energy, so counts and shares are approximate.", "A shell's centre is the mean energy of the middle 80% of its filled states, over all its element's atoms, and its marks are the means around their 10% and 90% points. Its count includes its share of the bonds, so a formally empty shell has one too.", "Energies are from the Fermi level, and states are counted down to −17 eV. A shell may have gaps between its marks, so its centre is a mean and needn't be a level. Weight in a distant band can pull a mark far out, and the centre too.", "Densities of states are of both spins, and are converged to about 5%, except beside narrow peaks and in dips. Those at the Fermi level are averaged over about 0.1 eV, so beside a steep edge they take in its tail.", "The rest of the states lies in shells that aren't named, such as most elements' outer s, or in no orbital, as between the atoms. Most metals' empty p shells aren't projected on, so their neighbours' counts and shares take in part of that weight.", "These states are calculated without spin–orbit coupling, which would split Sn 5p.", "The remaining notes are on the crystal's structure and ground state.", "r²SCAN puts grey tin, the reference for Sn, about 0.1 eV per atom too far below white tin, the metal (against the real difference in Mehl et al., arXiv:2010.07168). So a metal's formation energy can be about 0.1 eV too high for each Sn atom, as our fit to measured intermetallics also finds, with a wide scatter. That changes its energy above the hull only where elemental Sn is a competing phase."], "caution": "The crystal's structure or ground state is in some doubt; see the notes after the results.", "values": {"filled_shells": {"Ti 3d": {"electrons_per_atom": 3.0, "centre_eV": -1.39, "lower_mark_eV": -4.4, "upper_mark_eV": -0.3}, "V 3d": {"electrons_per_atom": 4.0, "centre_eV": -1.73, "lower_mark_eV": -3.9, "upper_mark_eV": -0.5}, "Sn 5s": {"electrons_per_atom": 1.4, "centre_eV": -7.9, "lower_mark_eV": -10.1, "upper_mark_eV": -4.0}, "Sn 5p": {"electrons_per_atom": 2.9, "centre_eV": -3.22, "lower_mark_eV": -6.8, "upper_mark_eV": -1.2}}, "states_at_the_fermi_level_per_eV_per_atom": 0.39, "mean_states_per_eV_per_atom_in_ranges_from_the_fermi_level": {"−1.5 to 0 eV": 0.82, "−0.3 to 0 eV": 0.45, "0 to 0.3 eV": 0.51, "0 to 1.5 eV": 1.04}, "shares_at_the_fermi_level_percent": {"V 3d": 71, "Ti 3d": 13, "Sn 5p": 10, "Sn 5s": 1, "the rest": 5}, "states_at_the_fermi_level_per_eV_per_atom_of_its_element": {"Ti 3d": 0.66, "V 3d": 0.6, "Sn 5s": 0.01, "Sn 5p": 0.086}}, "structure": {"cell": {"a": 5.433, "c": 9.239}, "sites": [["Ti", "1a", 0, 0, 0], ["V", "6i", 0.5, 0, 0.2476], ["Sn", "2c", "1/3", "2/3", 0], ["Sn", "2d", "1/3", "2/3", 0.5], ["Sn", "2e", 0, 0, 0.3087]], "relaxed_in": "r²SCAN", "starting_structure": "a guess, made by putting other elements into another crystal's structure, and relaxing or resizing it with learned potentials"}, "ground_state": {"method": "r²SCAN", "program": "our DFT code", "energy_above_hull_meV_per_atom": 12, "magnetic_order": "ferrimagnetic"}, "notes_on_the_results": {"notes": ["Within 1.5 eV of the Fermi level the density of states, per eV and atom and averaged over about 0.1 eV, is highest (1.51) at the upper end of that range. Within 1.5 eV of the Fermi level it is lowest (0.39) at −0.05 eV.", "The remaining notes are on the crystal's structure and ground state.", "Only some starts reach its moments, and DFT often gives such a metal moments that the real one lacks, so this one's may not be real.", "A distortion to a lower symmetry strains the crystal by up to 0.4%, which is averaged out in the structure that is given."]}, "run_times": {"this_property": ["Our DFT code, r²SCAN single point with density of states (26 atoms, 7×7×7 k-mesh, 13×13×13 k-mesh for the density of states, spin-polarised): 25 min on 16 vCPUs (Intel Xeon)."]}}